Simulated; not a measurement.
{"formula": "C13H13N3O2", "space_group": "P2_1", "property": "refractive index and optical absorption", "method": {"name": "r²SCAN+rVV10 by independent particles, moved to HSE06's gap, without excitons, local fields, phonons or spin–orbit coupling", "program": "dft", "known_error": "In our tests on three crystals of molecules or rare-gas atoms the refractive index was 6 to 9% too high, partly because their relaxed cells are denser than the measured ones."}, "notes": ["Local fields, which are strong in a molecule or a molecular ion, would lower the index most along its bonds, and can halve the birefringence, though they hardly changed a carbonate's.", "The onsets rest on HSE06's gap, which is too narrow in such crystals, and leave out excitons, which lower a real edge and so take back much of that error, or reverse it. In our two tests, that gap lay 0.3 and 0.4 eV above the measured edge of absorption.", "The remaining notes are on the crystal's structure and ground state.", "In a crystal of molecules, the gap in r²SCAN+rVV10 was typically 35 to 45% narrower than by G₀W₀ in our tests."], "caution": "The crystal's structure or ground state is in some doubt; see the notes after the results.", "structure": {"cell": {"a": 9.696, "b": 5.532, "c": 11.72, "beta": 108.75}, "sites": [["C", "2a", 0.0178, -0.0485, 0.28], ["C", "2a", -0.0005, 0.0781, 0.6208], ["C", "2a", 0.0743, 0.7916, 0.3748], ["C", "2a", 0.115, 0.4018, 0.8087], ["C", "2a", 0.1312, 0.0275, 0.7093], ["C", "2a", 0.1765, 0.5779, 0.9059], ["C", "2a", 0.1904, 0.1895, 0.8025], ["C", "2a", 0.3315, 0.5, 0.2496], ["C", "2a", 0.3455, 0.1102, 0.1408], ["C", "2a", 0.3988, 0.6666, 0.3384], ["C", "2a", 0.409, 0.2955, 0.2368], ["C", "2a", 0.4505, 0.7655, 0.683], ["C", "2a", 0.4606, 0.1197, 0.5865], ["H", "2a", -0.0207, 0.6775, 0.9188], ["H", "2a", 0.045, 0.4514, 0.4525], ["H", "2a", 0.0749, 0.1183, 0.2762], ["H", "2a", 0.1316, 0.8498, 0.0051], ["H", "2a", 0.1749, 0.8342, 0.446], ["H", "2a", 0.1881, 0.8613, 0.7051], ["H", "2a", 0.2213, 0.5284, 0.1895], ["H", "2a", 0.2924, 0.1485, 0.8722], ["H", "2a", 0.361, 0.7406, 0.014], ["H", "2a", 0.3439, 0.8303, 0.3499], ["H", "2a", 0.3881, 0.5346, 0.9093], ["H", "2a", 0.3888, 0.6051, 0.6899], ["H", "2a", 0.4052, 0.2466, 0.5156], ["O", "2a", 0.2088, 0.0995, 0.0964], ["O", "2a", 0.4334, 0.9752, 0.1115], ["N", "2a", 0.0889, 0.707, 0.9478], ["N", "2a", 0.3186, 0.609, 0.9491], ["N", "2a", 0.3862, 0.9214, 0.5954]], "relaxed_in": "r²SCAN+rVV10", "starting_structure": "a measured one from the Crystallography Open Database"}, "values": {"refractive_index_at_long_wavelengths": 1.72, "electronic_permittivity": 2.95, "refractive_index_at_589_nm": 1.76, "refractive_index_at_589_nm_by_polarisation": {"at 24° from c": 1.61, "along b": 1.77, "at 43° from a": 1.87}, "birefringence_at_long_wavelengths": 0.236, "birefringence_at_589_nm": 0.258, "abbe_number": 26, "onset_of_direct_absorption_at_1_per_μm_eV": 4.94, "onset_above_band_gap_eV": 0.18, "onset_of_direct_absorption_at_10_per_μm_eV": 5.18, "direct_absorption_at_589_nm_per_μm": 0, "efficiency_of_an_ideal_solar_cell_0.5_μm_thick_by_direct_absorption_percent": 0.0}, "ground_state": {"method": "r²SCAN+rVV10", "program": "dft", "energy_above_hull_meV_per_atom": 164, "magnetic_order": "none"}, "notes_on_the_results": {"notes": ["Every transition is moved up by 1.12 eV, which makes the least direct gap 4.84 eV, as in HSE06. The band gap in HSE06 is 4.76 eV, and without phonons nothing is absorbed between the two.", "The transition across r²SCAN+rVV10's least direct gap, at Γ, is weak: its Kane energy 2|p|²/m is 0.05 eV, as a mean over polarisations. The first transition at that point whose mean Kane energy is 1 eV or more lies 0.81 eV higher.", "The polarisations' onsets lie close together: their spread, from where one reaches 1 per μm to where all do, is 0.07 eV.", "Up to 12 eV, the mean ε₂, smoothed by 0.1 eV, has peaks of 4.8 at 5.8 eV, 3.9 at 6.6 eV, 1.2 at 8.5 eV and 1.5 at 11.0 eV.", "The remaining notes are on the crystal's structure and ground state.", "The crystal's relaxation moved far from the starting structure.", "Its volume ends 8% smaller and its cell's c ends 6% shorter than in the measured structure from which it began. The calculation leaves out thermal and zero-point expansion."]}, "run_times": {"this_property": ["HSE06 single point with band energies (62 atoms, 12 k-points, bands at 6 k-points): 38 s on 16 vCPUs (Intel Xeon).", "r²SCAN+rVV10 single point with independent-particle optics (62 atoms, 32 k-points, 16-point k-mesh for the optics, 239 bands, k·p interpolation between the k-points): 73 s on 16 vCPUs (Intel Xeon).", "r²SCAN+rVV10 single point with independent-particle optics (62 atoms, 32 k-points, 1 k-point for the optics, 93 empty bands): 34 s on 16 vCPUs (AMD EPYC).", "Together these used 39 vCPU-minutes."]}}